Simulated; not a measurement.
{"material": "amorphous In₈₅Ge₁₅ oxide", "nominal_atomic_percent": {"Ge": 5.83, "In": 33.01, "O": 61.17}, "how_its_cells_were_made": "The learned potential PET-MAD-S 1.6 cooled 6 melts of about 103 atoms (starting temperature 2900 to 3500 K) at 65 to 210 K/ps, with its pressure corrected to DFT's, to 45% of their starting temperature, and then to 300 K in a few ps. VASP, in r²SCAN+rVV10 without spin, then relaxed each glass's atoms and volume at 0 K. Springs kept the hot anions from pairing. So fast a quench leaves more disorder than a real glass has, and the composition may really crystallise or unmix.", "cell": "Number 2 of 6. One cell's values scatter about the glass's.", "atoms_in_the_cell": {"Ge": 6, "In": 34, "O": 63}, "structure": {"method": "A learned potential's quench, last relaxed in r²SCAN+rVV10 by our DFT code.", "cubic_cell_side_angstrom": 11.141, "positions_angstrom": {"Ge": [[8.14, 0.07, 6.27], [2.47, 6.56, 3.49], [8.28, 6.9, 1.63], [2.34, 0.02, 2.06], [0.13, 10.85, 0.03], [2.58, 5.65, 9.31]], "In": [[10.13, 7.73, 9.55], [0.03, 5.8, 0.93], [10.57, 0.8, 3.51], [5.45, 9.84, 1.24], [7.74, 2.38, 8.68], [9.65, 2.59, 0.86], [10.73, 0.79, 8.13], [2.06, 0.83, 5.55], [6.97, 8.04, 6.85], [7.69, 5.73, 9.21], [6.21, 6.87, 3.88], [5.92, 2.22, 0.44], [0.89, 6.49, 6.58], [2.46, 3.43, 0.82], [4.18, 9.32, 4.32], [8.19, 10.11, 10.95], [5.21, 7.8, 9.62], [2.21, 9.14, 7.9], [7.0, 4.7, 6.25], [10.76, 4.01, 9.35], [10.5, 9.27, 5.99], [4.39, 3.74, 3.58], [8.04, 9.79, 3.51], [7.78, 2.52, 3.52], [4.2, 6.25, 6.41], [9.54, 6.06, 4.3], [5.09, 1.47, 5.93], [2.39, 8.34, 11.13], [4.84, 5.8, 0.9], [4.56, 3.2, 8.6], [1.44, 3.73, 4.62], [9.93, 3.24, 6.23], [2.97, 0.85, 10.0], [5.72, 10.85, 8.91]], "O": [[4.31, 7.99, 0.59], [3.58, 4.96, 8.03], [2.98, 2.95, 9.96], [5.36, 9.0, 7.97], [6.27, 3.31, 9.83], [4.88, 0.51, 11.05], [5.2, 7.84, 5.44], [0.57, 7.45, 10.98], [6.03, 3.01, 7.09], [7.94, 9.46, 5.64], [7.49, 0.53, 9.67], [5.36, 5.07, 4.94], [11.03, 4.86, 5.52], [0.22, 8.2, 7.86], [8.46, 3.99, 4.85], [2.45, 3.37, 2.9], [1.37, 9.98, 1.02], [2.48, 5.61, 5.05], [9.43, 5.61, 2.09], [1.05, 5.9, 2.73], [2.55, 8.28, 3.56], [3.9, 10.54, 2.46], [6.01, 6.08, 10.36], [10.15, 9.85, 10.24], [2.79, 5.44, 11.06], [9.46, 10.48, 7.33], [2.87, 9.9, 9.69], [3.85, 10.92, 5.54], [10.81, 7.43, 5.2], [4.22, 1.09, 8.23], [9.88, 2.63, 2.92], [1.5, 0.3, 3.53], [8.53, 4.3, 7.84], [10.32, 0.54, 1.21], [6.53, 0.25, 6.91], [8.82, 1.66, 7.0], [8.63, 7.9, 0.27], [0.16, 2.76, 7.79], [8.22, 0.68, 4.55], [7.45, 10.65, 1.66], [0.26, 1.99, 5.16], [7.75, 6.53, 5.38], [4.67, 3.68, 1.36], [5.76, 2.23, 4.03], [2.25, 1.29, 0.9], [8.31, 7.63, 8.5], [9.66, 5.64, 10.17], [6.08, 6.17, 7.59], [3.08, 7.35, 9.26], [5.95, 8.94, 3.16], [0.79, 0.65, 9.84], [2.63, 7.68, 6.57], [7.61, 2.68, 1.45], [1.05, 10.7, 6.88], [6.29, 9.37, 10.5], [10.14, 10.04, 4.05], [9.48, 2.44, 9.95], [3.18, 2.62, 5.51], [0.34, 3.81, 0.32], [0.98, 5.5, 8.59], [4.03, 5.98, 2.84], [6.7, 6.15, 1.96], [8.48, 7.75, 3.15]]}}, "density": {"method": "The volume that VASP's r²SCAN+rVV10 gave after the learned potential's quench.", "known_error": "It was 4% from the measured density (root mean square) in 45 oxide glasses and dense films.", "g_per_cm3": 6.42}, "thermal_conductivity": {"method": "Calculated by the harmonic theory of Allen and Feldman, in r²SCAN+rVV10 without spin, by our plane-wave PAW DFT code. That relaxed the cell's atoms again at its volume, to 0.003 eV/Å, and found its force constants by perturbation theory, at 500 eV and Γ. They were interpolated to 4×4×4 wavevectors, with the long-ranged forces of the Born charges. A mode's diffusivity sums its couplings to the others by the heat flux, and we gave that sum's delta function a Gaussian's standard deviation of 0.99 meV, which is four spacings of the lower half of the modes. The modes have Bose–Einstein statistics, and the structure is frozen at every temperature. Anharmonicity, the long free paths of sound waves, any electrons' heat and a film's interfaces are left out.", "known_error": "It usually reads low, and it failed its check on films. For about 55 bulk oxide glasses at room temperature, it gave a median 0.8 of the measured value, and 0.65 to 1.1 for eight in ten. About a quarter of those were measured as diffusivities, which we multiplied by our own heat capacities. For 19 oxide and nitride films the median was 0.8 too, but that range was 0.5 to 1.6, and it predicted the changes between one laboratory's films no better than assuming none. In–Zn and In–Ga–Zn oxides read 0.45 to 0.75, and no oxide of Hf or Zr could be checked. Other temperatures are nearly unchecked, and the cold values can be much lower still, as Si₃N₄'s was at 100 K.", "at_300_k_w_per_m_k": 0.701, "along_x_y_and_z_at_300_k_w_per_m_k": [0.721, 0.671, 0.711], "by_temperature_w_per_m_k": {"100 K": 0.408, "150 K": 0.528, "200 K": 0.609, "250 K": 0.664, "300 K": 0.701, "400 K": 0.746, "500 K": 0.77, "600 K": 0.784}}, "dielectric_response": {"method": "Perturbation theory in r²SCAN+rVV10 by our DFT code, on a shifted 2×2×2 mesh, with the ions' part from the harmonic modes at Γ. One soft mode can dominate that part in a cell.", "known_error": "These weren't themselves checked against measurements. In 356 oxide cells both constants were a median 2% above those of a method in VASP, whose static constant erred by about 25% against measured oxides. That one was 1.6 to 1.8 times too high for five of nine films with much La or Zr, and only 0.4 to 0.6 of the four highest measured constants, those of Nb₂O₅, SrTa₂O₆, LaLuO₃ and a bismuth borate.", "electronic_dielectric_constant": 4.2, "static_dielectric_constant": 14.1, "mean_born_charges_e": {"Ge": 3.36, "In": 3.25, "O": -2.07}}, "notes_on_the_results": {"remarks": ["1 of the 6 melts showed Bragg peaks at first, and ended amorphous only when cooled again, faster."]}, "run_times": ["r²SCAN+rVV10 relaxation, perturbation theory with a field and Allen–Feldman sums in our DFT code (103 atoms): 739 s on 16 vCPUs (AMD EPYC)."]}